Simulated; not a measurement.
{"formula": "Cu3AgIn", "space_group": "C2/m", "property": "electric field gradients and quadrupole couplings", "method": {"name": "r²SCAN", "program": "dft", "known_error": "In our tests on 74 crystals, 83 quadrupole couplings of various elements lay typically 10% from the measured ones, and within 25% four times in five, though small ones can be far off."}, "notes": ["The gradients are for atoms at rest. Vzz is the tensor's principal value of largest size. A coupling is the size of eQVzz/h, for the isotope's tabulated quadrupole moment Q (Stone, IAEA, INDC(NDS)-0833, 2021). A site's number counts its element's sites in the structure's order.", "Spin–orbit coupling is left out, which can move the gradients at and beside In. In our tests it moved some heavy elements' by next to nothing, and Bi's in Bi₂Se₃ by over half."], "caution": "Some of these results are doubtful; see the notes after them.", "structure": {"cell": {"a": 12.607, "b": 4.984, "c": 4.853, "beta": 103.68}, "sites": [["Cu", "2a", 0, 0, 0], ["Cu", "2c", 0, 0, 0.5], ["Cu", "8j", 0.1497, 0.2523, 0.3405], ["Ag", "4i", 0.439, 0, 0.2158], ["In", "4i", 0.1949, 0, 0.8618]], "relaxed_in": "r²SCAN", "starting_structure": "a calculated one from the Alexandria database"}, "values": {"sites": {"Cu1": {"Vzz_1e21_V_per_m2": -3.66, "asymmetry": 0.11, "Vzz_axis": "at 35° to its shortest bond (to Cu)", "isotope": "63Cu", "quadrupole_coupling_size_MHz": 19.5, "highest_NQR_line_MHz": 9.76}, "Cu2": {"Vzz_1e21_V_per_m2": -3.83, "asymmetry": 0.37, "Vzz_axis": "at 34° to its shortest bond (to Cu)", "isotope": "63Cu", "quadrupole_coupling_size_MHz": 20.4, "highest_NQR_line_MHz": 10.4}, "Cu3": {"Vzz_1e21_V_per_m2": -2.77, "asymmetry": 0.51, "Vzz_axis": "at 28° to its shortest bond (to Cu)", "isotope": "63Cu", "quadrupole_coupling_size_MHz": 14.7, "highest_NQR_line_MHz": 7.67}, "Ag": {"Vzz_1e21_V_per_m2": 2.32, "asymmetry": 0.24}, "In": {"Vzz_1e21_V_per_m2": -10.1, "asymmetry": 0.31, "isotope": "115In", "quadrupole_coupling_size_MHz": 188, "highest_NQR_line_MHz": 31.1}}}, "ground_state": {"method": "r²SCAN", "program": "dft", "energy_above_hull_meV_per_atom": 71, "magnetic_order": "none"}, "notes_on_the_results": {"notes": ["By Löwdin's projections, Cu1's d orbitals hold 9.80 electrons, and dxy + dx²−y² − (dxz + dyz)/2 − dz² is 0.00, with z along the axis of Vzz; Cu2's d orbitals hold 9.79 electrons, and dxy + dx²−y² − (dxz + dyz)/2 − dz² is 0.00, with z along the axis of Vzz; Cu3's d orbitals hold 9.80 electrons, and dxy + dx²−y² − (dxz + dyz)/2 − dz² is +0.01, with z along the axis of Vzz. These counts move charge from anions to cations, so they compare only between sites with like neighbours, and to about 0.03 electron. A positive imbalance makes Vzz more positive, but uneven p orbitals, which aren't counted, often outweigh it.", "At Ag and In, a coarser mesh of k-points may change the gradient by up to a quarter, or by 0.04 × 10²¹ V/m² where it is small.", "The remaining notes are on the crystal's structure and ground state.", "The crystal's relaxation began in space group P-1 with 10 atoms in the primitive cell, and ended within 0.03 Å of the higher symmetry of space group C2/m."]}, "run_times": {"this_property": ["r²SCAN single point with electric field gradients, 2 runs (10 atoms): 46 s (1,386 k-points) and 1.7 min (3,024 k-points) on 16 vCPUs (AMD EPYC).", "r²SCAN single point (10 atoms, 630 k-points): 42 s on 16 vCPUs (AMD EPYC).", "Together these used 51 vCPU-minutes."]}}